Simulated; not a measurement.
{"formula": "SrSnN2", "space_group": "I-42d", "property": "spin–orbit splittings at the band edges", "method": {"name": "r²SCAN with spin–orbit coupling", "program": "dft", "known_error": "In our tests on 11 semiconductors with no atom heavier than tellurium, r²SCAN's split-off energies were typically 5% under the measured ones (in Carrier and Wei, arXiv:cond-mat/0403409), while its gaps are usually too narrow, and its spin splittings have had only one test against measurement (Sakano et al., arXiv:1205.3005)."}, "notes": ["The bands, and so the gap, were made self-consistent with spin–orbit coupling, with no atom moved.", "The remaining notes are on the crystal's structure and ground state.", "The gap in r²SCAN is typically 20 to 30% too narrow, by our tests."], "structure": {"cell": {"a": 5.926, "c": 7.742}, "sites": [["Sr", "4a", 0, 0, 0], ["Sn", "4b", 0, 0, 0.5], ["N", "8d", 0.3167, 0.25, 0.125]], "relaxed_in": "r²SCAN", "starting_structure": "a calculated one from the Alexandria database"}, "values": {"r²SCAN_gap_without_the_coupling_eV": 1.59, "r²SCAN_gap_with_the_coupling_eV": 1.59, "valence_top_at": "Γ", "conduction_bottom_at": "Γ", "valence_spin_splitting_meV": 0, "valence_spin_splitting_coefficient_α_eV_Å": "under 0.05", "conduction_spin_splitting_meV": 0, "conduction_spin_splitting_coefficient_α_eV_Å": "under 0.05"}, "ground_state": {"method": "r²SCAN", "program": "dft", "energy_above_hull_meV_per_atom": 0, "magnetic_order": "none"}, "notes_on_the_results": {"notes": ["Without the coupling, neither edge is a threefold level that lies clear of the other bands, so no split-off energy is given.", "Spins at the valence edge: the band's two branches lie within 1 meV of each other. Near Γ they have no splitting that is linear in k, or one with a coefficient under 0.05 eV Å. The fit gives about 0.025, which is too small to be resolved here.", "Spins at the conduction edge: the band's two branches lie within 1 meV of each other. Near Γ they have no splitting that is linear in k, or one with a coefficient under 0.05 eV Å. The fit gives about 0.008, which is too small to be resolved here."]}, "run_times": {"this_property": ["r²SCAN+SOC single point with band energies (8 atoms, 75 k-points, with a search for the band edges over many further k-points): 15 s on 16 vCPUs (AMD EPYC)."]}}